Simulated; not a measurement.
{"formula": "NaGaPo2", "space_group": "I4/mcm", "property": "band gap", "method": {"name": "HSE06, without phonons or spin–orbit coupling, but for the values that name the coupling", "program": "dft", "known_error": "In our tests on 27 semiconductors to which it gave under 1 eV, HSE06 missed the measured gap by 0.2 eV on average."}, "notes": ["The change that spin–orbit coupling makes to the gap is from HSE06 made self-consistent with it.", "In our tests on 16 gaps under 4 eV, HSE06 with the coupling was 0.2 eV narrower than measured on average, and it can be 1 eV narrower in an ionic crystal.", "Coordinates of k are in the reciprocal axes of the conventional cell.", "The remaining notes are on the crystal's structure and ground state.", "Rough estimates, from structures that learned potentials relaxed, put some other structures of this formula higher, and DFT didn't calculate them.", "Nearly all the compounds of Po from which the hull is built are copies of like elements' compounds, so a missing competing phase is likelier than usual."], "caution": "Some of these results are doubtful; see the notes after them.", "structure": {"cell": {"a": 8.357, "c": 6.978}, "sites": [["Na", "4a", 0, 0, 0.25], ["Ga", "4b", 0, 0.5, 0.25], ["Po", "8h", 0.1798, 0.6798, 0]], "relaxed_in": "r²SCAN+rVV10", "starting_structure": "a guess, made by putting other elements into another crystal's structure, with its cell estimated from like compounds, by learned potentials and a fit to DFT's volumes"}, "values": {"band_gap_eV": 0.3, "gap_type": "indirect", "valence_top_at": "Γ", "conduction_bottom_at": "zone-boundary point k = (1, 0, 0)", "least_direct_gap_eV": 0.48, "least_direct_gap_at": "zone-boundary point k = (1, 0, 0)", "band_gap_with_spin_orbit_eV": 0.0}, "ground_state": {"method": "r²SCAN+rVV10", "program": "dft", "energy_above_hull_meV_per_atom": 0, "band_gap_eV": 0.0, "band_gap_with_spin_orbit_eV": 0.0, "magnetic_order": "none"}, "notes_on_the_results": {"notes": ["With the coupling, any gap is under 0.05 eV.", "The remaining notes are on the crystal's structure and ground state.", "The ground state's bands, in r²SCAN+rVV10, touch or overlap only slightly, and that functional can close a real gap.", "Spin–orbit coupling takes the ground state's density of states at the Fermi level from 0.01 to 0.06 per eV per atom."]}, "run_times": {"this_property": ["HSE06 single point with band energies, 4 runs (8 atoms): from 14 s to 43 s (both of those: 63 k-points, bands at 3 k-points) on 16 vCPUs, summing to 1.9 min.", "HSE06+SOC single point with band energies (8 atoms, 63 k-points, bands at 1 k-point): 4.7 min on 32 vCPUs (Intel Xeon).", "Together these used 3.0 vCPU-hours."]}}